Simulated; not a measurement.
{"formula": "Fr2PoBr2Cl4", "space_group": "I4/mmm", "property": "orbital make-up of the electronic states", "method": {"name": "r²SCAN+rVV10, with Löwdin's projections of the states", "program": "our DFT code", "known_error": "In our tests on 61 crystals, our DFT code and VASP agreed within 0.05 eV on a centre and 1 point on a share nine times in ten, but another choice of orbitals often changes a share by 10 to 60% of itself, and typically moves a centre by 0.1 eV, or by 0.3 for an early metal's d and 0.7 for a metal's p."}, "notes": ["Our DFT code projects the states on free atoms' orbitals, made orthogonal by Löwdin's method, and our own script averages over energy, so counts and shares are approximate.", "A shell's centre is the mean energy of the middle 80% of its filled states, over all its element's atoms, and its marks are the means around their 10% and 90% points. Its count includes its share of the bonds, so a formally empty shell has one too.", "Energies are from the valence-band top, and states are counted down to −17 eV. A shell may have gaps between its marks, so its centre is a mean and needn't be a level. Weight in a distant band can pull a mark far out, and the centre too.", "The shares of the highest filled and the lowest empty state are means over any states that are degenerate with them. Those within 0.3 eV can differ, since a flatter band nearby can outweigh that state.", "The rest of the states lies in shells that aren't named, such as most elements' outer s, or in no orbital, as between the atoms. Most metals' empty p shells aren't projected on, so their neighbours' counts and shares take in part of that weight.", "These states are calculated without spin–orbit coupling, which would split Br 4p and Po 6p.", "The remaining notes are on the crystal's structure and ground state.", "Nearly all the compounds of Fr and Po from which the hull is built are copies of like elements' compounds, so a missing competing phase is likelier than usual.", "Without spin–orbit coupling, the gap in r²SCAN+rVV10 of a compound of Pb, Bi or Po can be far wider than the real one, as it is in PbTe and Bi₂Te₃.", "With spin–orbit coupling a gap in r²SCAN+rVV10 is usually too narrow, so it needn't be nearer the real one than the gap without."], "structure": {"cell": {"a": 7.667, "c": 10.544}, "sites": [["Fr", "4d", 0, 0.5, 0.25], ["Po", "2a", 0, 0, 0], ["Br", "4e", 0, 0, 0.262], ["Cl", "8h", 0.2411, 0.2411, 0]], "relaxed_in": "r²SCAN+rVV10", "starting_structure": "a guess, made by putting other elements into another crystal's structure, with its cell estimated from like compounds, by learned potentials and a fit to DFT's volumes"}, "values": {"filled_shells": {"Po 6p": {"electrons_per_atom": 2.5, "centre_eV": null, "lower_mark_eV": null, "upper_mark_eV": -3.8}, "Br 4p": {"electrons_per_atom": 5.5, "centre_eV": -1.13, "lower_mark_eV": -3.2, "upper_mark_eV": -0.5}, "Cl 3p": {"electrons_per_atom": 5.5, "centre_eV": -1.72, "lower_mark_eV": -3.7, "upper_mark_eV": -0.8}}, "shares_within_0.3_eV_of_the_valence_band_top_percent": {"Br 4p": 46, "Cl 3p": 42, "the rest": 11}, "shares_within_0.3_eV_of_the_conduction_band_bottom_percent": {"Po 6p": 55, "Br 4p": 21, "Cl 3p": 16, "the rest": 9}, "shares_of_the_highest_filled_state_percent": {"Br 4p": 50, "Cl 3p": 38, "the rest": 11}, "shares_of_the_lowest_empty_state_percent": {"Po 6p": 56, "Br 4p": 18, "Cl 3p": 16, "the rest": 10}}, "ground_state": {"method": "r²SCAN+rVV10", "program": "our DFT code", "energy_above_hull_meV_per_atom": 3, "magnetic_order": "none"}, "notes_on_the_results": {"notes": ["Part of Po 6p lies far down, among the s bands, which pull its lower mark down to −13.9 eV, and can pull its centre too, which comes out at −4.98 eV, so neither is given as a value."]}, "run_times": {"this_property": ["Our DFT code, r²SCAN+rVV10 single point with density of states (9 atoms, 5×5×5 k-mesh, 10×10×10 k-mesh for the density of states): 44 s on 16 vCPUs (Intel Xeon)."]}}